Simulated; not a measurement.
{"formula": "Na4U3MoN8", "space_group": "R-3m", "property": "band gap", "method": {"name": "HSE06, without phonons or spin–orbit coupling", "program": "dft", "known_error": "We have no test on such magnets, and in our tests on four magnetic dioxides of actinides HSE06 missed the measured gap by 0.3 eV on average."}, "notes": ["Spin–orbit coupling, which is left out, splits the 5f bands of uranium, and may change this gap markedly.", "HSE06 with spin–orbit coupling isn't set up here for magnets.", "The remaining notes are on the crystal's structure and ground state.", "A partly filled 5f shell has several states in r²SCAN, and a calculation can end in one that is up to 0.1 eV per atom above the lowest, with another gap and another ranking of the magnetic orders. In our tests against measurement, r²SCAN bound U₂N₃ too strongly, by 0.12 to 0.15 eV per atom, though it had UN's formation energy right.", "The ground state's moments on uranium are the spins alone, without the orbital moments that spin–orbit coupling brings. The real moments on uranium, and their order, may be quite different, or they may vanish.", "r²SCAN puts the filled 5f levels of uranium too high and the empty ones too low, so the real gap may be much wider than r²SCAN's.", "The ground state's band edges weren't searched for again with spin–orbit coupling, so its gap with that may be too wide. The ground state's two gaps alone don't show whether spin–orbit coupling has inverted the bands.", "r²SCAN can choose the wrong magnetic order, or give one to a crystal that really has none."], "caution": "Some of these results are doubtful; see the notes after them.", "structure": {"cell": {"a": 6.795, "c": 16.838}, "sites": [["Na", "3a", 0, 0, 0], ["Na", "9e", 0.5, 0, 0], ["U", "9d", 0.5, 0, 0.5], ["Mo", "3b", 0, 0, 0.5], ["N", "6c", 0, 0, 0.2301], ["N", "18h", 0.1636, 0.8364, 0.1045]], "relaxed_in": "r²SCAN", "starting_structure": "a calculated one from the Alexandria database"}, "values": {"band_gap_eV": 1.49, "gap_type": null, "least_direct_gap_eV": null, "band_gap_with_spin_orbit_eV": null}, "ground_state": {"method": "r²SCAN", "program": "dft", "energy_above_hull_meV_per_atom": 69, "band_gap_eV": 0.32, "band_gap_with_spin_orbit_eV": 0.19, "magnetic_order": "antiferromagnetic", "kind_of_order_is_decided_in_this_method": false}, "notes_on_the_results": {"notes": ["Whether the gap is direct is left open, since the calculated cell, of 64 atoms, is nearly 16 copies of a smaller one, whose bands it folds together.", "HSE06 can hold up moments and open a false gap in a compound of a 4d or 5d metal that is really a metal, as many ruthenates and molybdates are.", "The remaining notes are on the crystal's structure and ground state.", "The magnetic order is undecided, since the states that were compared may fill their orbitals differently.", "In its magnetic order, a distortion strains the crystal by up to 0.8% and shifts atoms by up to 0.04 Å, which is averaged out in the structure that is given."]}, "run_times": {"this_property": ["HSE06 single point with band energies, 2 runs (64 atoms, 9 k-points, bands at 2 k-points, spin-polarised): 15 to 18 min each on 32 vCPUs (Intel Xeon).", "PBEsol+U single point, 2 runs (64 atoms, 6 k-points, spin-polarised): 4.2 to 5.3 min each on 4 vCPUs (Intel Xeon).", "PBEsol+U search for the lowest filling of the orbitals (64 atoms, 6 k-points, spin-polarised, light settings): 9.3 min on 16 vCPUs (Intel Xeon).", "Together these used 21 vCPU-hours."]}}